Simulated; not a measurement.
{"formula": "Ta2VB4", "space_group": "Immm", "property": "electric field gradients and quadrupole couplings", "method": {"name": "r²SCAN", "program": "dft", "known_error": "In our tests on 74 crystals, none a known magnet or with a U, 83 quadrupole couplings lay typically 10% from the measured ones, but small ones can be far off, and in four salts with nearly degenerate d orbitals Fe's Mössbauer splittings were mostly 1.6 to 3 times too large."}, "notes": ["The gradients are for atoms at rest. Vzz is the tensor's principal value of largest size. A coupling is the size of eQVzz/h, for the isotope's tabulated quadrupole moment Q (Stone, IAEA, INDC(NDS)-0833, 2021). A site's number counts its element's sites in the structure's order.", "Spin–orbit coupling is left out, which can move the gradients at and beside Ta. In our tests it moved some heavy elements' by next to nothing, and Bi's in Bi₂Se₃ by over half.", "The gradients are those of the magnetic state, whose order, uneven filling of the orbitals or slight distortion can give a site a gradient or an asymmetry that the structure's symmetry forbids. Where it makes a site's atoms differ, the largest is given. An NQR line leaves out the hyperfine field of that order, which would split it."], "caution": "Some of these results are doubtful; see the notes after them.", "structure": {"cell": {"a": 3.081, "b": 3.226, "c": 13.823}, "sites": [["Ta", "4i", 0, 0, 0.1836], ["V", "2b", 0, 0.5, 0.5], ["B", "4i", 0, 0, 0.3708], ["B", "4j", 0.5, 0, 0.4383]], "relaxed_in": "r²SCAN", "starting_structure": "a calculated one from the Open Quantum Materials Database"}, "values": {"sites": {"Ta": {"Vzz_1e21_V_per_m2": -6.84, "asymmetry": 0.5, "isotope": "181Ta", "quadrupole_coupling_size_MHz": 524, "highest_NQR_line_MHz": 109}, "V": {"Vzz_1e21_V_per_m2": -3.01, "asymmetry": 0.62, "isotope": "51V", "quadrupole_coupling_size_MHz": 3.78, "highest_NQR_line_MHz": 0.777}, "B1": {"Vzz_1e21_V_per_m2": 0.32, "asymmetry": 0.16, "Vzz_axis": "along c", "isotope": "11B", "quadrupole_coupling_size_MHz": 0.315, "highest_NQR_line_MHz": 0.158}, "B2": {"Vzz_1e21_V_per_m2": -0.55, "asymmetry": 0.35, "Vzz_axis": "along c (towards a neighbouring B)", "isotope": "11B", "quadrupole_coupling_size_MHz": 0.54, "highest_NQR_line_MHz": 0.275}}}, "ground_state": {"method": "r²SCAN", "program": "dft", "energy_above_hull_meV_per_atom": 50, "magnetic_order": "ferromagnetic", "kind_of_order_is_decided_in_this_method": false}, "notes_on_the_results": {"notes": ["By Löwdin's projections, B1's p orbital along the axis of Vzz holds 0.89 electrons, and the two across it 0.90 each on average; B2's p orbital along the axis of Vzz holds 0.90 electrons, and the two across it 0.88 each on average. These counts move charge from anions to cations, so they compare only between sites with like neighbours, and to about 0.03 electron. In our tests an imbalance of under 0.2 electron followed the gradient poorly.", "At Ta and V, a coarser mesh of k-points may change the gradient by up to a quarter, or by 0.04 × 10²¹ V/m² where it is small.", "The remaining notes are on the crystal's structure and ground state.", "The magnetic order is undecided, since the lowest states are too close to rank with confidence. DFT often gives a metal weak moments that the real one lacks, so this one's may not be real."]}, "run_times": {"this_property": ["r²SCAN single point with electric field gradients, 2 runs (7 atoms, spin-polarised): 40 s (2,700 k-points) and 76 s (5,760 k-points) on 16 vCPUs (AMD EPYC).", "r²SCAN single point (7 atoms, 1,280 k-points, spin-polarised): 32 s on 16 vCPUs (AMD EPYC).", "Together these used 39 vCPU-minutes."]}}